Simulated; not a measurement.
{"formula": "Zr4Fe2N", "space_group": "Fd-3m", "property": "a calculation that gave no result", "of": {"calculation": "the Raman spectrum"}, "method": {"name": "the Raman spectrum, for the crystal as relaxed in r²SCAN", "program": "dft"}, "notes": ["The remaining notes are on the crystal's structure and ground state.", "r²SCAN can give a metal moments that are too large, or that the real one lacks, and can choose the wrong order."], "caution": "The crystal's structure or ground state is in some doubt; see the notes after the results.", "structure": {"origin_choice": 2, "cell": {"a": 12.255}, "sites": [["Zr", "16c", 0, 0, 0], ["Zr", "48f", 0.441, 0.125, 0.125], ["Fe", "32e", 0.2064, 0.2064, 0.2064], ["N", "16d", 0.5, 0.5, 0.5]], "relaxed_in": "r²SCAN", "starting_structure": "a calculated one from the Materials Project"}, "ground_state": {"method": "r²SCAN", "program": "dft", "energy_above_hull_meV_per_atom": 55, "magnetic_order": "antiferromagnetic"}, "notes_on_the_results": {"notes": ["It was stopped before it finished.", "The remaining notes are on the crystal's structure and ground state.", "In its magnetic order, a distortion strains the crystal by up to 0.3% and shifts atoms by up to 0.03 Å, which is averaged out in the structure that is given."]}, "run_times": {"this_calculation": ["r²SCAN finite-difference Γ-point phonons with their ground state, unfinished (56 atoms, 96 k-points, spin-polarised): 20 h on 16 vCPUs (AMD EPYC)."]}}